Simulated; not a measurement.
{"formula": "BaGe2P2", "space_group": "P4_2mc", "property": "point defect", "of": {"defect": "As on P's site"}, "method": {"name": "HSE06 supercell at one k-point, with the atoms held where r²SCAN left them after a search in PBEsol, and corrected for its size", "program": "VASP 6.6.1, with our DFT code for the band gap and the permittivities, and pydefect 0.10.1 for the correction", "known_error": "This sort of defect wasn't checked systematically, but donors' levels deeper than 0.1 eV were 0.3 eV from measured ones on average, and anion vacancies' 0.5 eV."}, "notes": ["Charges from +2 to −2 were calculated, in a supercell of 60 atoms whose images lie 10.8 Å apart. There, at one mean-value k-point, away from Γ, VASP relaxed twelve defect structures with PBEsol, and then, with r²SCAN, the best at each charge that the defect held. A relaxation stops, often at its first step in the second functional, once it is predicted to gain under 4 meV more in the first or 8 meV in the second, and that gain is counted. One that runs out of steps may have up to 50 meV left. The size correction (after Kumagai and Oba) uses a static permittivity of 16.9 to 19.1 by axis.", "VASP then ran HSE06 on one of the defect's structures and on the perfect cell, with the atoms held. Those are the states that were stable in r²SCAN or might become so, and the hybrid hasn't tested any other charge. The valence-band top is the perfect cell's highest level, moved by r²SCAN's step from its k-point to the true top, and the gap of 1.3 eV is HSE06's by our DFT code.", "An electron that might trap itself beside it wasn't sought. Only the nearest neighbours are listed, so longer bonds may be left out."], "values": {"host_band_gap_eV": 1.25, "stable_charges": [0], "transition_levels": []}, "structure": {"cell": {"a": 7.66, "c": 8.54}, "sites": [["Ba", "2a", 0, 0, 0], ["Ba", "2c", 0, 0.5, 0.0287], ["Ge", "4e", 0.1666, 0.5, 0.6174], ["Ge", "4e", 0.3321, 0.5, 0.369], ["P", "8f", 0.2349, 0.2503, 0.7588]], "relaxed_in": "r²SCAN", "starting_structure": "a measured one from the Crystallography Open Database"}, "ground_state": {"method": "r²SCAN", "program": "our DFT code", "energy_above_hull_meV_per_atom": 0, "magnetic_order": "none"}, "notes_on_the_results": {"notes": ["The defect is neutral at every Fermi level, with no level found in the gap. No positive state was found to be stable in the gap. No negative state was found to be stable in the gap.", "Counting from the valence-band top, the study from r²SCAN's energies, in the same gap, has no level in the gap.", "At a charge of 0, it has 2 Ge at 2.41 Å, where P had 2 Ge at 2.32 Å.", "The remaining notes are on the crystal's structure and ground state.", "At its size, the gap in r²SCAN is typically 20 to 40% too narrow, by our tests, and can be under half the real one."]}, "run_times": {"this_property": ["Our DFT code, r²SCAN single point (20 atoms, 3×3×3 k-mesh): 14 s on 4 vCPUs (AMD EPYC).", "Our DFT code, HSE06 single point with band energies (20 atoms, 32 k-points, bands at 2 k-points): 2.1 min on 32 vCPUs (AMD EPYC).", "Our DFT code, r²SCAN single point with band energies (20 atoms, 54 k-points, bands at 4 k-points): 35 s on 4 vCPUs (AMD EPYC).", "Our DFT code, r²SCAN DFPT Γ-point phonons, permittivity and Born charges with their ground state (20 atoms, 48 k-points, 192-point k-mesh for the density and further k-points of its own for the field's response): 12 min on 4 vCPUs (Intel Xeon 6975P-C).", "pydefect, finite-size charge corrections, 11 runs: 2 to 4 s each on 4 vCPUs (Intel Xeon), summing to 29 s.", "Its runs, timed or not, include those on the perfect crystal, and the semilocal search for the defect's structures."]}}